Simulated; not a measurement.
{"formula": "Ca3Pd4Al4", "space_group": "I-43m", "property": "electric field gradients and quadrupole couplings", "method": {"name": "r²SCAN", "program": "our DFT code", "known_error": "In our tests on 74 crystals, 83 quadrupole couplings of various elements lay typically 10% from the measured ones, and within 25% four times in five, though small ones can be far off."}, "notes": ["The gradients are for atoms at rest. Vzz is the tensor's principal value of largest size. A coupling is the size of eQVzz/h, for the isotope's tabulated quadrupole moment Q (Stone, IAEA, INDC(NDS)-0833, 2021).", "The gradient at Pd is what is left of large parts that cancel. In our repeats of gradients over 0.3 × 10²¹ V/m² that passed our other checks, our DFT code's and VASP's sizes differed by over a quarter at 3 of 36 sites of Pd and 12 of 55 of Pt."], "caution": "Some of these results are doubtful; see the notes after them.", "values": {"sites": {"Ca": {"Vzz_1e21_V_per_m2": -2.92, "asymmetry": 0.0, "isotope": "43Ca", "quadrupole_coupling_size_MHz": 2.88, "highest_NQR_line_MHz": 0.618}, "Pd": {"Vzz_1e21_V_per_m2": -6.09, "asymmetry": 0.0, "isotope": "105Pd", "quadrupole_coupling_size_MHz": 97.3, "highest_NQR_line_MHz": 29.2}, "Al": {"Vzz_1e21_V_per_m2": -0.39, "asymmetry": 0.0, "Vzz_axis": "along ⟨111⟩ (towards a neighbouring Pd)", "isotope": "27Al", "quadrupole_coupling_size_MHz": 1.38, "highest_NQR_line_MHz": 0.414}}}, "structure": {"cell": {"a": 7.717}, "sites": [["Ca", "6b", 0, 0.5, 0.5], ["Pd", "8c", 0.1899, 0.1899, 0.1899], ["Al", "8c", 0.3721, 0.3721, 0.3721]], "relaxed_in": "r²SCAN", "starting_structure": "a calculated one from the Alexandria database"}, "ground_state": {"method": "r²SCAN", "program": "our DFT code", "energy_above_hull_meV_per_atom": 73, "magnetic_order": "none"}, "notes_on_the_results": {"notes": ["Among the atoms of Al, Vzz lies along 4 different directions.", "By Löwdin's projections, Al's p orbital along the axis of Vzz holds 0.79 electrons, and the two across it 0.80 each on average. These counts move charge from anions to cations, so they compare only between sites with like neighbours, and to about 0.03 electron. In our tests an imbalance of under 0.2 electron followed the gradient poorly.", "At Ca and Pd, a coarser mesh of k-points may change the gradient by up to a quarter, or by 0.04 × 10²¹ V/m² where it is small.", "The remaining notes are on the crystal's structure and ground state.", "Another structure of this formula, one from Alexandria in space group Immm, lies 27 meV per atom below the crystal."]}, "run_times": {"this_property": ["Our DFT code, r²SCAN single point with electric field gradients, 2 runs (11 atoms): 9 s (8×8×8 k-mesh) and 24 s (10×10×10 k-mesh) on 4 vCPUs.", "Our DFT code, r²SCAN single point (11 atoms, 8×8×8 k-mesh): 16 s on 4 vCPUs (AMD EPYC).", "Together these used 3.3 vCPU-minutes."]}}